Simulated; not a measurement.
{"material": "amorphous La₀.₆Al₀.₄O₁.₅ on GaAs", "family": "amorphous insulators on silicon, germanium and other cubic channels", "design": {"channel": "GaAs", "host": "La", "guest": "Al", "share": 0.4, "nitrogen": 0}, "what": "one cell of amorphous La₀.₆Al₀.₄O₁.₅", "formula": "Al16La24O60", "method": "Quenched from the melt with the learned potential PET-MAD, which also gave the vibrations, and relaxed with its cell in r²SCAN (our DFT code). The gap with vibrations is from one snapshot, so its difference from the gap at rest is noisy. A gap is at Γ. It passes over one filled level for every 20 anions, and up to as many empty ones that are spread over fewer than ten atoms. The optical permittivity is from r²SCAN in VASP.", "check_against_measurements": {"summary": "This method failed its check, against internal photoemission from one group on 12 channels and photoemission from seven groups on silicon. Between channels, a change in the insulator's conduction edge over the channel's valence edge was 0.68 eV off (root mean square), where 0.5 was allowed and predicting no change gives 0.70. A change of insulator was 0.69 eV off for electrons, against 0.64, and 0.87 for holes, against 0.92. Without silica, both were about twice as far off as predicting no change. Against internal photoemission, the conduction edges of insulators other than silica lay 0.5 eV too low on silicon, on average, and 0.5 eV too high on germanium. Barriers for holes were 0.7 eV too high on average, and Al₂O₃'s and HfO₂'s on silicon 0.9 to 2.3 eV too high. Nine of the alloy channels weren't compared, SiGe among them. The channel's gap, which the barrier for electrons subtracts, is unchecked, as are the density, the permittivity and the bonds.", "properties": {}}, "caveats": ["By our own rule, a cell is partly crystallised if its cations' strongest Bragg peak is over half a perfect crystal's. Glassy ones have 0.15 to 0.4 of it, and some lie between.", "The hybrid's gaps of these glasses can miss those of real films by about 2 eV either way. Silica's is 9.9 eV against a measured 8.9 (Afanas'ev and Stesmans, 2000)."], "quench_ps": 13.8, "partly_crystallised": false, "density_g_cm3": 5.019, "optical_permittivity_zz": 3.531, "gap_ev": {"r2scan": 4.129, "hse06": 5.133, "dielectric_dependent_pbe0": 6.164, "dielectric_dependent_pbe0_with_vibrations": 5.976}, "cations": {"Al": {"anions_around": 4.062, "median_bond_angstrom": 1.766}, "La": {"anions_around": 6.667, "median_bond_angstrom": 2.487}}, "largest_force_left_ev_angstrom": 0.016, "structure_from_learned_potential": {"lattice_angstrom": [[11.573, 0.0, 0.0], [0.0, 11.573, 0.0], [0.0, 0.0, 11.573]], "sites_fractional": [["Al", 0.6236, 0.5773, 0.2781], ["Al", 0.0471, 0.0564, 0.557], ["Al", 0.0936, 0.3105, 0.1484], ["La", 0.2024, 0.6752, 0.1129], ["La", 0.0624, 0.0152, 0.8519], ["O", 0.9623, 0.992, 0.67], ["O", 0.1423, 0.7879, 0.6251], ["Al", 0.4366, 0.493, 0.7106], ["O", 0.6257, 0.4262, 0.8721], ["O", 0.0981, 0.4318, 0.5151], ["O", 0.3139, 0.1713, 0.9237], ["O", 0.7269, 0.943, 0.7215], ["O", 0.3756, 0.896, 0.6167], ["Al", 0.739, 0.3585, 0.8016], ["O", 0.9662, 0.5965, 0.7936], ["O", 0.8917, 0.0318, 0.9729], ["O", 0.2821, 0.4475, 0.3805], ["O", 0.9318, 0.746, 0.489], ["La", 0.6978, 0.9784, 0.9146], ["O", 0.4813, 0.8427, 0.127], ["La", 0.372, 0.9449, 0.9778], ["O", 0.7318, 0.8066, 0.0146], ["Al", 0.2244, 0.438, 0.6061], ["O", 0.0295, 0.2259, 0.8296], ["La", 0.8918, 0.5085, 0.2097], ["O", 0.7754, 0.9954, 0.4631], ["La", 0.4653, 0.4771, 0.0236], ["La", 0.793, 0.1121, 0.639], ["O", 0.0158, 0.6773, 0.2234], ["O", 0.9919, 0.8298, 0.8717], ["O", 0.6198, 0.4753, 0.1677], ["O", 0.1584, 0.8779, 0.1011], ["O", 0.3324, 0.6854, 0.9296], ["La", 0.1157, 0.7865, 0.42], ["O", 0.1443, 0.44, 0.7357], ["La", 0.3569, 0.0704, 0.5163], ["La", 0.454, 0.8236, 0.3334], ["La", 0.7375, 0.6102, 0.882], ["O", 0.3423, 0.0746, 0.1444], ["O", 0.5293, 0.9843, 0.4452], ["La", 0.7923, 0.8073, 0.3699], ["O", 0.2805, 0.6948, 0.3275], ["O", 0.1259, 0.5572, 0.9595], ["O", 0.5313, 0.412, 0.6144], ["O", 0.8631, 0.4121, 0.8745], ["Al", 0.2371, 0.8982, 0.6748], ["Al", 0.6051, 0.764, 0.0892], ["La", 0.9388, 0.8206, 0.0702], ["O", 0.2369, 0.3036, 0.1028], ["O", 0.5066, 0.1635, 0.6443], ["La", 0.1758, 0.0299, 0.2362], ["O", 0.2331, 0.8996, 0.8246], ["O", 0.4967, 0.5789, 0.3602], ["Al", 0.3543, 0.5624, 0.3139], ["O", 0.216, 0.2367, 0.3738], ["O", 0.6747, 0.2059, 0.4851], ["O", 0.6817, 0.0953, 0.2702], ["O", 0.8099, 0.2921, 0.1836], ["O", 0.5191, 0.8456, 0.8526], ["La", 0.1757, 0.6537, 0.7893], ["La", 0.8815, 0.2315, 0.9969], ["La", 0.9136, 0.7867, 0.6893], ["O", 0.0156, 0.3839, 0.0376], ["O", 0.7725, 0.3901, 0.6569], ["O", 0.4741, 0.2661, 0.4108], ["O", 0.6232, 0.7484, 0.479], ["Al", 0.6497, 0.0673, 0.4144], ["La", 0.6165, 0.2796, 0.2306], ["La", 0.9732, 0.3614, 0.6677], ["La", 0.8884, 0.1092, 0.3046], ["O", 0.7487, 0.5476, 0.362], ["O", 0.3059, 0.3133, 0.5776], ["O", 0.968, 0.1883, 0.5454], ["O", 0.6518, 0.7171, 0.2255], ["O", 0.3844, 0.4106, 0.8317], ["O", 0.4803, 0.2807, 0.0755], ["O", 0.8939, 0.9269, 0.2356], ["O", 0.0548, 0.3957, 0.2679], ["O", 0.7359, 0.6848, 0.6969], ["Al", 0.3491, 0.204, 0.0722], ["Al", 0.3364, 0.3149, 0.4297], ["Al", 0.5497, 0.2731, 0.5482], ["La", 0.5008, 0.2274, 0.837], ["O", 0.0346, 0.1712, 0.1586], ["O", 0.7295, 0.2074, 0.827], ["O", 0.5096, 0.6227, 0.7517], ["O", 0.3151, 0.5532, 0.6388], ["O", 0.5629, 0.6542, 0.9884], ["O", 0.8835, 0.5967, 0.027], ["Al", 0.9767, 0.5155, 0.9328], ["Al", 0.4702, 0.7056, 0.8738], ["O", 0.5301, 0.0683, 0.9436], ["Al", 0.1413, 0.3734, 0.3843], ["La", 0.673, 0.5579, 0.5543], ["La", 0.5702, 0.8411, 0.6462], ["La", 0.1914, 0.3346, 0.8944], ["O", 0.2902, 0.9341, 0.3738], ["O", 0.1835, 0.0362, 0.6262], ["O", 0.051, 0.9947, 0.4179], ["O", 0.3464, 0.5441, 0.1645]]}, "structure_after_r2scan": {"lattice_angstrom": [[11.91, -0.001, 0.155], [-0.001, 11.393, -0.151], [0.155, -0.151, 11.525]], "sites_fractional": [["Al", 0.6176, 0.5842, 0.281], ["Al", 0.0426, 0.054, 0.555], ["Al", 0.0912, 0.311, 0.1525], ["La", 0.2017, 0.6789, 0.1115], ["La", 0.063, 0.0105, 0.8422], ["O", 0.9576, 0.988, 0.6668], ["O", 0.1384, 0.7819, 0.6187], ["Al", 0.4366, 0.4941, 0.7077], ["O", 0.6301, 0.4206, 0.8782], ["O", 0.1073, 0.4314, 0.5223], ["O", 0.3209, 0.1725, 0.9223], ["O", 0.7192, 0.9503, 0.7175], ["O", 0.3698, 0.8968, 0.6069], ["Al", 0.7452, 0.3499, 0.8134], ["O", 0.9735, 0.5767, 0.7921], ["O", 0.8959, 0.0235, 0.9699], ["O", 0.2831, 0.4496, 0.3762], ["O", 0.9241, 0.7338, 0.4877], ["La", 0.6979, 0.9803, 0.912], ["O", 0.4814, 0.8477, 0.124], ["La", 0.3741, 0.9454, 0.9698], ["O", 0.7309, 0.8061, 0.0143], ["Al", 0.2302, 0.4359, 0.6093], ["O", 0.0389, 0.2256, 0.8372], ["La", 0.8943, 0.5084, 0.2176], ["O", 0.7677, 0.9974, 0.4586], ["La", 0.4691, 0.4793, 0.0243], ["La", 0.7919, 0.1187, 0.6337], ["O", 0.0162, 0.6794, 0.2324], ["O", 0.0036, 0.8168, 0.8662], ["O", 0.6138, 0.4795, 0.1677], ["O", 0.1503, 0.8797, 0.1037], ["O", 0.3371, 0.6915, 0.9264], ["La", 0.1009, 0.7808, 0.4093], ["O", 0.1547, 0.4344, 0.7413], ["La", 0.352, 0.0767, 0.5174], ["La", 0.4443, 0.83, 0.3265], ["La", 0.7416, 0.6061, 0.8966], ["O", 0.3399, 0.0712, 0.1382], ["O", 0.5282, 0.9844, 0.4415], ["La", 0.787, 0.8038, 0.3732], ["O", 0.2715, 0.6996, 0.3217], ["O", 0.1232, 0.5639, 0.9624], ["O", 0.5336, 0.4134, 0.6112], ["O", 0.8633, 0.4068, 0.8874], ["Al", 0.233, 0.8939, 0.6631], ["Al", 0.6048, 0.7692, 0.0904], ["La", 0.9397, 0.8243, 0.0679], ["O", 0.2312, 0.2963, 0.1078], ["O", 0.504, 0.1631, 0.6414], ["La", 0.1769, 0.0386, 0.2384], ["O", 0.2329, 0.8967, 0.8149], ["O", 0.4848, 0.5972, 0.3499], ["Al", 0.3483, 0.5679, 0.3077], ["O", 0.2215, 0.2353, 0.3721], ["O", 0.6704, 0.209, 0.4816], ["O", 0.6809, 0.0959, 0.2654], ["O", 0.8109, 0.2961, 0.1858], ["O", 0.5189, 0.8476, 0.847], ["La", 0.1765, 0.6603, 0.7929], ["La", 0.8908, 0.2268, 0.0004], ["La", 0.9175, 0.7763, 0.6871], ["O", 0.0192, 0.3877, 0.0444], ["O", 0.7795, 0.3716, 0.6667], ["O", 0.4752, 0.2663, 0.4047], ["O", 0.6345, 0.7409, 0.4957], ["Al", 0.6459, 0.0685, 0.4096], ["La", 0.6173, 0.281, 0.2258], ["La", 0.9796, 0.3696, 0.6799], ["La", 0.8824, 0.1098, 0.304], ["O", 0.7393, 0.5496, 0.3605], ["O", 0.3128, 0.3127, 0.5714], ["O", 0.9671, 0.1886, 0.5479], ["O", 0.6468, 0.7259, 0.2283], ["O", 0.3905, 0.4116, 0.8312], ["O", 0.4745, 0.283, 0.0814], ["O", 0.8833, 0.9249, 0.2351], ["O", 0.0545, 0.3943, 0.278], ["O", 0.7506, 0.6715, 0.7129], ["Al", 0.3482, 0.2047, 0.0734], ["Al", 0.3402, 0.3176, 0.4216], ["Al", 0.5458, 0.2726, 0.5437], ["La", 0.5047, 0.2288, 0.8362], ["O", 0.0301, 0.1711, 0.1613], ["O", 0.7354, 0.1978, 0.8375], ["O", 0.5147, 0.6212, 0.7456], ["O", 0.317, 0.5538, 0.6433], ["O", 0.5622, 0.6587, 0.9863], ["O", 0.8882, 0.5998, 0.0344], ["Al", 0.9799, 0.5145, 0.9389], ["Al", 0.4745, 0.7051, 0.87], ["O", 0.5316, 0.0697, 0.9416], ["Al", 0.146, 0.3733, 0.3871], ["La", 0.6801, 0.5557, 0.5683], ["La", 0.5623, 0.8563, 0.6416], ["La", 0.1985, 0.3347, 0.8986], ["O", 0.2915, 0.9475, 0.3693], ["O", 0.1757, 0.0335, 0.6216], ["O", 0.0464, 0.9911, 0.4133], ["O", 0.3393, 0.5436, 0.1583]]}, "run_times": ["r²SCAN and HSE06 on the channel's crystal in our DFT code (8 atoms): 46 s on 16 vCPUs (Intel Xeon).", "melt, quench and vibrations of the glass with PET-MAD, 6 runs (100 atoms): 806 to 864 s each on 4 vCPUs (Intel Xeon).", "r²SCAN relaxation of the glass in our DFT code, 6 runs (100 atoms): 93 to 363 s each on 16 vCPUs (AMD EPYC, Intel Xeon).", "levels of the glass in our DFT code, once with HSE06 and twice with dielectric-dependent PBE0, 6 runs (100 atoms): 216 to 385 s each on 16 vCPUs (AMD EPYC).", "melt and quench of the insulator on the channel with PET-MAD, 10 runs (225 atoms): 512 to 1,559 s each on 16 vCPUs (AMD EPYC, Intel Xeon).", "r²SCAN relaxation of the stack in our DFT code, 10 runs (225 atoms): 307 to 963 s each on 16 vCPUs (AMD EPYC, Intel Xeon)."]}